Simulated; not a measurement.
{"formula": "ScZrCSe", "space_group": "P6_3mc", "property": "electric field gradients and quadrupole couplings", "method": {"name": "r²SCAN", "program": "dft", "known_error": "In our tests on 74 crystals, 83 quadrupole couplings of various elements lay typically 10% from the measured ones, and within 25% four times in five, though small ones can be far off."}, "notes": ["The gradients are for atoms at rest. Vzz is the tensor's principal value of largest size. A coupling is the size of eQVzz/h, for the isotope's tabulated quadrupole moment Q (Stone, IAEA, INDC(NDS)-0833, 2021)."], "caution": "Some of these results are doubtful; see the notes after them.", "structure": {"cell": {"a": 3.486, "c": 12.466}, "sites": [["Sc", "2b", "1/3", "2/3", 0], ["Zr", "2b", "1/3", "2/3", 0.3053], ["C", "2a", 0, 0, 0.4003], ["Se", "2b", "1/3", "2/3", 0.6519]], "relaxed_in": "r²SCAN", "starting_structure": "a calculated one from the Open Quantum Materials Database"}, "values": {"sites": {"Sc": {"Vzz_1e21_V_per_m2": 0.39, "asymmetry": 0.0, "Vzz_axis": "along c", "isotope": "45Sc", "quadrupole_coupling_size_MHz": 2.08, "highest_NQR_line_MHz": 0.446}, "Zr": {"Vzz_1e21_V_per_m2": 0.91, "asymmetry": 0.0, "isotope": "91Zr", "quadrupole_coupling_size_MHz": 3.85, "highest_NQR_line_MHz": 1.16}, "C": {"Vzz_1e21_V_per_m2": 0.42, "asymmetry": 0.0}, "Se": {"Vzz_1e21_V_per_m2": 6.17, "asymmetry": 0.0}}}, "ground_state": {"method": "r²SCAN", "program": "dft", "energy_above_hull_meV_per_atom": 45, "magnetic_order": "none"}, "notes_on_the_results": {"notes": ["At Zr, C and Se, a coarser mesh of k-points may change the gradient by up to a quarter, or by 0.04 × 10²¹ V/m² where it is small."]}, "run_times": {"this_property": ["r²SCAN single point with electric field gradients (8 atoms, 3,703 k-points): 10 s on 16 vCPUs (AMD EPYC).", "r²SCAN single point with electric field gradients (8 atoms, 1,620 k-points): 54 s on 4 vCPUs (Intel Xeon).", "Together these used 6.3 vCPU-minutes."]}}